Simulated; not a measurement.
{"reaction": "[SnF(H₂O)₃]⁺ + F⁻ ⇌ [SnF₂(H₂O)] + 2 H₂O", "what": "Binding of F⁻, to give Sn(II) with 2 × fluoride, at a net charge of 0", "ligand": {"name": "fluoride", "as_a_neutral_molecule": "HF", "SMILES_without_its_movable_protons,_and_with_its_donors_numbered": "[F-:1]"}, "about": "An equilibrium in water at 25 °C and infinite dilution, of the sort that decides what wet etches, cleans and polishes dissolve and keep in solution. A complex here has one central atom, and is given in its lowest form found, with whatever number of bound waters that has. Ions and ligands are crossed to fill series, so many of these species would really precipitate, polymerise or react further, or form too slowly to be seen, and none of that is considered.", "series": ["Binding of F⁻, to give M(II) with 2 × fluoride, at a net charge of 0", "Binding of L, with a charge of −1, to give Sn(II) with 2 × L, at a net charge of 0", "Binding of F⁻, to give Sn(II) with n × fluoride, at a net charge of +2 − n"], "method": {"solvent": "There are two models of the water, both inside a continuum. The fuller one gives each solute 12 explicit outer waters, beyond any that are bound to its centre. The other has no outer waters. The continuum has no hydrogen bonds, and hydrates small or highly charged ions too weakly, so without outer waters a reaction that neutralises charge is often too favourable by many powers of ten.", "structures": "The learned potential OrbMol-v2, with a cheap continuum and corrections from DFT, searched the number of bound waters, the donors, the protons' places, the shape and the conformation. The lowest forms were then relaxed in B3LYP-D4 by PySCF, in C-PCM water with SMD's radii, with def2-SVP on H to F, def2-TZVP on heavier atoms (less the main groups' f functions), and diffuse functions on N, chalcogens and halogens. They were ranked by their free energy in ωB97M-V, the main method, less 8 kJ/mol for each bound water, which is our estimate of its gain from outer waters. The lowest was given outer waters, as were any close second and any likely form with one or two more bound waters, which may last only among outer ones. The lowest of those was then taken, by that method and the potential's vibrations, or by DFT's own where those were in doubt. It's used in every method. The model with no outer waters uses the form from which that cluster was begun, which needn't be its own lowest. Except under its clusters, a species is described below as it is with no outer waters.", "outer_waters": "The learned potential searched about 250 arrangements of the outer waters on that form, and B3LYP-D4 relaxed the whole of the likeliest cluster in which the solute keeps its protons and ligands. Its vibrations are from one-sided differences of DFT's forces, less the potential's estimate of their anharmonic error. A solute X has the chemical potential of X(H₂O)₁₂, less that of (H₂O)₁₂ at a twelfth of the liquid's concentration. One minimum so stands for the liquid's many arrangements. Bound waters may come off as it relaxes, which leaves more than 12 outer ones, and those further ones are subtracted at water's own chemical potential. The solute's conformation isn't searched again among the waters, so it may keep an inner hydrogen bond that they would really open. A free ligand, or an ion with only water's ligands, usually has the mean of two or three independent searches. Any CCSD(T) value with outer waters is ωB97M-V's, plus what CCSD(T) changes in the reaction without them, in which each proton is for this counted as H₃O⁺ less H₂O. There is none if a species has another form among the waters.", "free_energies": "All methods share the terms for nuclear motion: a rigid rotor with B3LYP-D4's unscaled harmonic vibrations, from differences of its forces, with Grimme's free-rotor entropy for modes under about 100 cm⁻¹. Small imaginary wavenumbers, which waters' nearly free turns often give, count as real. The terms include the spin's multiplicity and the symmetry number, which for a complex and its clusters is that of its donors on the nearest ideal polyhedron, halved if it's chiral and its ligand isn't. A linear complex has the whole molecule's, if that is larger. Other forms, conformers and orbital degeneracy aren't counted. Solutes are at 1 mol/L, and water is the pure liquid.", "energies": "Final energies are single points by PySCF, in the def2-TZVPD basis with density fitting, in SMD's continuum of water at 25 °C, with SMD18's radii for Br and I and at least 2 Å for each metal. Elements past Kr have def2's scalar-relativistic core potentials, and there is no other relativity, no spin–orbit coupling and no counterpoise correction. The second continuum is C-PCM, with 1.2 times the van der Waals radii (1.32 Å for H, and at least 2.4 Å for metals) and no surface tensions. The values in a vacuum are on the same structures. There most ions with two or more negative charges don't bind their last electrons, which only the basis holds in. CCSD(T) is a composite estimate of its basis limit in a vacuum, with ωB97M-V's solvation energy added: Hartree–Fock in quadruple zeta, MP2's correlation extrapolated from triple and quadruple zeta (both by PySCF), and Psi4's DLPNO-CCSD(T) less its local MP2 in triple zeta, with its normal cut-offs, but for a tight one on pairs and looser ones on triples. The bases are jun-cc-pV(n+d)Z for H, B to F and Al to Cl, cc-pwCVnZ for the d block, and aug-cc-pwCVnZ less its highest diffuse shell for the heavier p block, with core potentials from Cu on. The d block's outer cores and the heavier p block's d shells are correlated, and other cores are frozen. On 14 small reactions of ours, the local approximation was 0.014 eV (0.6% of their mean size) from canonical CCSD(T) on average, and at most 0.04 eV (3%), and bound every complex a little too weakly.", "water": "With outer waters, a water molecule's chemical potential is the step from (H₂O)₁₂ to (H₂O)₁₃, by the means of about 16 searches of each. Without them, it's that of one molecule in the continuum, at 55.34 mol/L.", "properties": "Charges, spins and Wiberg's bond orders are of ωB97M-V's orbitals in SMD, in intrinsic atomic orbitals that are built on the free atoms' Hartree–Fock orbitals. The frontier levels are that calculation's too, where the lowest empty one is often a diffuse state, and the dipole is about the centre of mass.", "tests": "Of 464 species that were searched again with twice the starts, 13 came out over 14 kJ/mol lower with outer waters, which is 2.5 powers of ten in a constant, and 13 as much higher. The largest fall was 25 kJ/mol. Of 925 searches of outer waters on ions that had several, 1 ended over 25 kJ/mol above their middle one, or the lower of two. Such a stray is left out, but wouldn't be noticed in a complex with a ligand, which nearly always has only one. In 189 reactions with no outer waters, ωB97M-V/def2-QZVPPD was 2.9 kJ/mol from the main method on average (4.2% of their free energies' mean size). In 189 reactions with no outer waters, ωB97M-V by Psi4 was 0.9 kJ/mol from the main method on average (1.3% of their free energies' mean size).", "runs": "The runs below include those on rival forms, whose warnings needn't apply to the forms that are used."}, "results": [{"model": "with 12 outer waters", "equation": "[SnF(H₂O)₃]⁺ + F⁻ ⇌ [SnF₂(H₂O)] + 2 H₂O", "known_error": "Against 553 binding constants that were measured, or follow from measured constants, ωB97M-V's values with 12 outer waters were 2.5 powers of ten off on average (50% of their mean size), with a mean error of +1.8. The other methods' average misses were: PBE0-D3(BJ) 3.3, r²SCAN-D4 2.9, CCSD(T) 2.5 (on 131). Between like-charged cases that differ only in the ion or the ligand, the 2741 changes were off by 67% of their measured mean size, and 92% of the 1754 of a power of ten or more had the right sign. Within one oxidation state, the 2708 changes were off by 67% of their measured mean size, and 92% of the 1736 of a power of ten or more had the right sign. The check of ωB97M-V, whose marks were 2 powers of ten, 50% and 85%, was missed. For the 270 with a ligand that we class, like this one, as binding by one donor, the mean error was +0.3, with a standard deviation of 1.9. For the 47 with this case's charges, the mean error was +0.0, with a standard deviation of 2.1. For the 15 with this ion, the mean error was +0.1, with a standard deviation of 3.9. For the 44 with this ligand, the mean error was +0.1, with a standard deviation of 1.5.", "scatter": "Independent searches of one solute's outer waters scatter by about 6 kJ/mol, which here is a standard deviation of about 1.5 in the value.", "log₁₀ K of binding": {"ωB97M-V": 2.8, "PBE0-D3(BJ)": 3.4, "r²SCAN-D4": 3.2, "CCSD(T)": 5.0}, "agreement": "The 4 methods agree in sign, and span 2.2, or 79% of ωB97M-V's value. They share the structures and the model of the water, whose errors aren't in that spread."}, {"model": "with no outer waters", "equation": "[SnF(H₂O)₃]⁺ + F⁻ ⇌ [SnF₂(H₂O)] + 2 H₂O", "known_error": "Against 553 binding constants that were measured, or follow from measured constants, ωB97M-V's values with no outer waters were 9.3 powers of ten off on average (185% of their mean size), with a mean error of +9.3. The other methods' average misses were: PBE0-D3(BJ) 10.0, r²SCAN-D4 10.1, LC-ωPBE-D3(BJ) 10.4, CCSD(T) 9.1 (on 188). Between like-charged cases that differ only in the ion or the ligand, the 2741 changes were off by 121% of their measured mean size, and 93% of the 1754 of a power of ten or more had the right sign. Within one oxidation state, the 2708 changes were off by 120% of their measured mean size, and 93% of the 1736 of a power of ten or more had the right sign. The check of ωB97M-V, whose marks were 2 powers of ten, 50% and 85%, was missed. For the 270 with a ligand that we class, like this one, as binding by one donor, the mean error was +6.9, with a standard deviation of 5.1. For the 47 with this case's charges, the mean error was +7.4, with a standard deviation of 4.2. For the 15 with this ion, the mean error was +10.8, with a standard deviation of 7.8. For the 44 with this ligand, the mean error was +14.4, with a standard deviation of 3.7.", "log₁₀ K of binding": {"ωB97M-V": 19.6, "PBE0-D3(BJ)": 19.9, "r²SCAN-D4": 20.5, "LC-ωPBE-D3(BJ)": 19.9, "CCSD(T)": 21.8}, "agreement": "The 5 methods agree in sign, and span 2.2, or 11% of ωB97M-V's value. They share the structures and the model of the water, whose errors aren't in that spread.", "in_another_continuum": {"ωB97M-V in C-PCM": 21.1}}], "free_energy's_parts_kJ_per_mol": {"ωB97M-V energy in a vacuum": -624.6, "ωB97M-V SMD solvation": 541.7, "B3LYP-D4 nuclear motion, with spin and symmetry": -29.3, "total with no outer waters": -112.1, "ωB97M-V change to the model with outer waters": 96.1, "total with 12 outer waters": -16.0}, "species": [{"species": "[SnF(H₂O)₃]⁺", "spin": "singlet", "coordination_number": 4, "shape": "distorted seesaw", "bonds_to_the_centre": [{"donor": "F", "B3LYP-D4_lengths_Å": [2.04], "ωB97M-V_bond_orders": [0.52]}, {"donor": "H₂O", "B3LYP-D4_lengths_Å": [2.349, 2.474, 2.474], "ωB97M-V_bond_orders": [0.32, 0.25, 0.25]}], "ωB97M-V_charges_e": {"Sn": 1.26, "F": -0.7, "H₂O, on average": 0.15}, "most_positive_proton": {"on": "O", "ωB97M-V_charge_e": 0.439, "B3LYP-D4_bond_length_Å": 0.974}, "ωB97M-V_levels_eV": {"highest filled": -10.162, "lowest empty": 0.566}, "ωB97M-V_dipole_D": 11.25, "ωB97M-V_SMD_solvation_energy_kJ_per_mol": -357.5, "CCSD_T1_diagnostic": 0.0138, "B3LYP-D4_zero_point_energy_kJ_per_mol": 193.7, "symmetry_number": 1, "searched": {"relaxations by the learned potential": 264, "constitutions ranked by DFT": 16, "forms that DFT began to relax": 6}, "other_forms": [{"form": "[SnF(H₂O)₄]⁺", "spin": "singlet", "shape": "square pyramidal", "donors": {"F": 1, "H₂O": 4}, "free_energy_above_it_with_no_outer_waters_kJ_per_mol": {"ωB97M-V": 9.2, "PBE0-D3(BJ)": 8.9, "r²SCAN-D4": 7.7, "LC-ωPBE-D3(BJ)": 11.9}}, {"form": "[SnF(H₂O)₂]⁺", "spin": "singlet", "shape": "trigonal pyramidal", "donors": {"F": 1, "H₂O": 2}, "free_energy_above_it_with_no_outer_waters_kJ_per_mol": {"ωB97M-V": 3.0, "PBE0-D3(BJ)": 2.0, "r²SCAN-D4": 6.3, "LC-ωPBE-D3(BJ)": -0.4}}], "its_clusters_with_outer_waters": [{"hydrogen_bonds_given_to_the_outer_waters": 6, "hydrogen_bonds_taken_from_them": 1, "ωB97M-V_charge_on_them_e": 0.42, "B3LYP-D4_bonds_to_the_centre_Å": {"F": [2.076], "H₂O": [2.246, 2.417, 2.515]}, "ωB97M-V_chemical_potential_less_that_with_no_outer_waters_kJ_per_mol": -19.0}]}, {"species": "F⁻", "spin": "singlet", "ωB97M-V_most_negative_donor's_charge_e": -1.0, "ωB97M-V_levels_eV": {"highest filled": -10.196, "lowest empty": 3.901}, "ωB97M-V_dipole_D": 0.0, "ωB97M-V_SMD_solvation_energy_kJ_per_mol": -358.7, "CCSD_T1_diagnostic": 0.0207, "B3LYP-D4_zero_point_energy_kJ_per_mol": 0.0, "symmetry_number": 1, "its_clusters_with_outer_waters": [{"hydrogen_bonds_given_to_the_outer_waters": 0, "hydrogen_bonds_taken_from_them": 5, "ωB97M-V_charge_on_them_e": -0.36, "ωB97M-V_chemical_potential_less_that_with_no_outer_waters_kJ_per_mol": -73.5}, {"hydrogen_bonds_given_to_the_outer_waters": 0, "hydrogen_bonds_taken_from_them": 4, "ωB97M-V_charge_on_them_e": -0.35, "ωB97M-V_chemical_potential_less_that_with_no_outer_waters_kJ_per_mol": -68.4}, {"hydrogen_bonds_given_to_the_outer_waters": 0, "hydrogen_bonds_taken_from_them": 4, "ωB97M-V_charge_on_them_e": -0.33, "ωB97M-V_chemical_potential_less_that_with_no_outer_waters_kJ_per_mol": -70.5}]}, {"species": "[SnF₂(H₂O)]", "spin": "singlet", "coordination_number": 3, "shape": "distorted trigonal pyramidal", "bonds_to_the_centre": [{"donor": "F", "B3LYP-D4_lengths_Å": [2.053, 2.053], "ωB97M-V_bond_orders": [0.5, 0.5]}, {"donor": "H₂O", "B3LYP-D4_lengths_Å": [2.37], "ωB97M-V_bond_orders": [0.3]}], "ωB97M-V_charges_e": {"Sn": 1.26, "F, on average": -0.71, "H₂O": 0.16}, "most_positive_proton": {"on": "O", "ωB97M-V_charge_e": 0.437, "B3LYP-D4_bond_length_Å": 0.974}, "ωB97M-V_levels_eV": {"highest filled": -9.903, "lowest empty": 0.668}, "ωB97M-V_dipole_D": 9.49, "ωB97M-V_SMD_solvation_energy_kJ_per_mol": -112.9, "CCSD_T1_diagnostic": 0.0164, "B3LYP-D4_zero_point_energy_kJ_per_mol": 70.2, "symmetry_number": 1, "searched": {"relaxations by the learned potential": 264, "constitutions ranked by DFT": 13, "forms that DFT began to relax": 7}, "other_forms": [{"form": "[SnF₂(H₂O)₂]", "spin": "singlet", "shape": "seesaw", "donors": {"F": 2, "H₂O": 2}, "free_energy_above_it_with_no_outer_waters_kJ_per_mol": {"ωB97M-V": 3.4, "PBE0-D3(BJ)": 4.7, "r²SCAN-D4": 1.5, "LC-ωPBE-D3(BJ)": 6.4}}], "B3LYP-D4_harmonic_wavenumbers_cm⁻¹": "36 126 133 172 244 426 453 463 584 1578 3720 3796", "B3LYP-D4_atoms_Å": "Sn 0.000 0.000 0.000; F 0.136 1.633 -1.237; F -1.456 0.935 1.105; O 1.495 1.235 1.364; H 2.396 1.300 1.000; H 1.605 0.877 2.262", "forms_compared_with_outer_waters": {"about": "Each is from its own search, and as DFT left it. Their free energies are by ωB97M-V and the learned potential's vibrations, and are unsure by about 10 kJ/mol. ", "forms": [{"form": "[SnF₂(H₂O)]", "spin": "singlet", "shape": "trigonal pyramidal", "donors": {"F": 2, "H₂O": 1}, "free_energy_kJ_per_mol": 0}, {"form": "[SnF₂(H₂O)₂]", "spin": "singlet", "shape": "seesaw", "donors": {"F": 2, "H₂O": 2}, "free_energy_kJ_per_mol": 19}]}, "its_clusters_with_outer_waters": [{"hydrogen_bonds_given_to_the_outer_waters": 2, "hydrogen_bonds_taken_from_them": 3, "ωB97M-V_charge_on_them_e": 0.04, "B3LYP-D4_bonds_to_the_centre_Å": {"F": [2.085, 2.102], "H₂O": [2.211]}, "ωB97M-V_chemical_potential_less_that_with_no_outer_waters_kJ_per_mol": -11.8}], "the_first_cluster's_B3LYP-D4_atoms_Å": "Sn 0.000 0.000 0.000; F 0.373 1.422 -1.479; F -1.324 1.348 0.921; O 1.570 1.049 1.151; H 2.486 1.159 0.743; H 1.683 0.874 2.141; O -0.427 3.616 2.074; H -1.125 4.278 1.859; H -0.740 2.767 1.690; O 1.595 4.807 0.631; H 1.869 4.255 -0.140; H 0.887 4.291 1.090; O 3.273 4.582 2.825; H 2.759 4.721 1.994; H 2.614 4.179 3.433; O 1.898 0.727 3.727; H 2.879 0.667 3.841; H 1.656 1.632 4.033; O 5.093 2.724 2.193; H 4.453 3.450 2.448; H 5.967 3.140 2.145; O 3.913 1.491 0.034; H 3.560 2.174 -0.579; H 4.407 1.981 0.733; O 1.180 3.346 4.229; H 0.494 3.489 3.526; H 0.793 3.674 5.054; O -2.170 5.489 1.052; H -2.768 6.083 1.530; H -1.495 6.066 0.609; O 4.644 0.592 3.853; H 5.018 0.771 4.729; H 4.889 1.376 3.301; O 2.340 3.190 -1.484; H 2.467 3.578 -2.363; H 1.591 2.550 -1.569; O -2.891 3.194 -0.448; H -2.355 2.512 0.004; H -2.693 4.019 0.042; O -0.101 6.827 -0.114; H -0.169 6.857 -1.080; H 0.581 6.133 0.077"}], "run_times": ["a search by a learned potential (OrbMol-v2, with a cheap continuum), with single points by B3LYP-D4 in C-PCM water in PySCF, 3 runs (3 to 17 atoms): 18 to 75 s each on 8 vCPUs (AMD EPYC, Intel Xeon).", "relaxation of the likeliest forms by B3LYP-D4 in C-PCM water, in PySCF (17 atoms): 299 s on 8 vCPUs (Intel Xeon).", "a search by a learned potential (OrbMol-v2, with a cheap continuum), with single points and forces by B3LYP-D4 in C-PCM water in PySCF, 2 runs (12 to 17 atoms): 113 to 121 s each on 8 vCPUs (AMD EPYC, Intel Xeon).", "relaxation of the likeliest forms by B3LYP-D4 in C-PCM water, in PySCF, 3 runs (3 to 12 atoms): 17 to 211 s each on 4 vCPUs (AMD EPYC).", "vibrations by B3LYP-D4 in C-PCM water, in PySCF, 6 runs (3 to 14 atoms): 5 to 451 s each on 4 vCPUs (AMD EPYC, Intel Xeon).", "def2-TZVPD single points in PySCF, in four functionals in SMD water, and in ωB97M-V also in C-PCM and a vacuum, 10 runs (1 to 17 atoms): 8 to 294 s each on 4 vCPUs (AMD EPYC).", "a search of outer waters by a learned potential (OrbMol-v2, with a cheap continuum), 8 runs (37 to 50 atoms): 313 to 827 s each on 32 vCPUs (AMD EPYC, Intel Xeon).", "relaxation with outer waters by B3LYP-D4 in C-PCM water, in PySCF, 8 runs (37 to 50 atoms): 219 to 1,410 s each on 16 vCPUs (AMD EPYC, Intel Xeon).", "def2-TZVPD single points in PySCF, in three functionals in SMD water, 5 runs (42 to 50 atoms): 502 to 918 s each on 16 vCPUs (AMD EPYC, Intel Xeon).", "vibrations with outer waters by B3LYP-D4 in C-PCM water, in PySCF, 6 runs (37 to 47 atoms): 590 to 1,308 s each on 32 vCPUs (AMD EPYC, Intel Xeon).", "single point by B3LYP-D4 in C-PCM water, in PySCF (1 atoms): 10 s on 4 vCPUs (AMD EPYC).", "def2-TZVPD single points in PySCF, in three functionals in SMD water, 3 runs (37 atoms): 510 to 528 s each on 8 vCPUs (AMD EPYC).", "a search for forms with more bound waters by a learned potential (OrbMol-v2, with a cheap continuum), with single points by B3LYP-D4 in C-PCM water in PySCF (12 atoms): 20 s on 8 vCPUs (Intel Xeon)."]}